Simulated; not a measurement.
{"formula": "Ti5Co4Rh", "space_group": "P4/mmm", "property": "magnetic ground state among collinear orders", "method": {"name": "r²SCAN", "program": "dft", "known_error": "On metals of V to Ni other than oxides and halides in our tests, it told rightly whether a magnet has a net moment or is an antiferromagnet in 82 of 96, made strong magnets' net moments 14% too large on average, and gave moments to 13 of 22 that have no magnetic order. Its competing phases and elements may have used any of our builds. Put on one zero, their energies agreed within 0.13 meV per atom in nine of ten, but about one magnetic run in fifty ended in another state."}, "notes": ["The moments are spins alone, and a site's is that within a sphere whose radius is about 0.4 of its atom's shortest bond.", "A label such as Ti1 counts that element's sites, in the structure's order.", "r²SCAN puts the magnetic metals Cr, Fe and Co too low in energy beside many of their compounds, so one that has been made can seem unstable, most of all where that element is among its competing phases.", "Plain r²SCAN's moments in the antiferromagnetic metals that we tested were about right where the measured ones are large, but 1 to 2 μB too high where those are about 2 μB or less. Plain r²SCAN also gives moments, small or large, to many metals that have no magnetic order."], "caution": "Some of these results are doubtful; see the notes after them.", "values": {"magnetic_order": "antiferromagnetic", "kind_of_order_is_decided_in_this_method": false, "net_moment_μB_per_formula_unit": 0.0, "site_moments_μB": {"Ti1": [0.26, -0.26], "Ti2": [0.24, -0.24], "Ti3": [0.12, -0.12], "Co1": [1.4, -1.4], "Co2": [1.49, -1.49]}, "list_of_orders": [{"order": "parallel spins", "energy_meV_per_magnetic_atom": 0}, {"order": "the ground state's order (spins opposed in none of the Co1–Co1 pairs at 2.97 Å, none of the Co1–Co2 pairs at 3.00 Å, none of the Co1–Co1 pairs at 3.01 Å and all of the Co2–Co2 pairs at 6.13 Å)", "energy_meV_per_magnetic_atom": 1.5}, {"order": "spins opposed in all of the Co1–Co1 pairs at 2.97 Å, none of the Co1–Co2 pairs at 3.00 Å, none of the Co1–Co1 pairs at 3.01 Å and all of the Co2–Co2 pairs at 6.13 Å", "energy_meV_per_magnetic_atom": 19.2}]}, "structure": {"cell": {"a": 2.995, "c": 15.197}, "sites": [["Ti", "1a", 0, 0, 0], ["Ti", "2g", 0, 0, 0.1963], ["Ti", "2g", 0, 0, 0.3924], ["Co", "2h", 0.5, 0.5, 0.0976], ["Co", "2h", 0.5, 0.5, 0.2958], ["Rh", "1d", 0.5, 0.5, 0.5]], "relaxed_in": "r²SCAN", "starting_structure": "a calculated one from the Alexandria database"}, "ground_state": {"method": "r²SCAN", "program": "dft", "energy_above_hull_meV_per_atom": 1}, "notes_on_the_results": {"notes": ["By their coarse meshes of k-points, the list's energies can be several meV off.", "The magnetic order is undecided, since the lowest states are too close to rank with confidence. One of them has a net moment of 4.3 μB per formula unit, and the values are for another. Spins are parallel out to 5.99 Å, and opposed in all of the Co2–Co2 pairs at 6.21 Å and in none of the Co1–Co2 pairs at 6.69 Å.", "This is the lowest state found from 28 collinear starts. The list's distances and energies, per Co, are from rougher runs with fewer k-points, on the structure relaxed from parallel spins. With the two compared states relaxed and with the full k-points, this state lies 0.4 meV per Co below parallel spins. The list leaves out further states, from +19.6 up."]}}